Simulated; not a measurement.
{"formula": "ScNiPtGa", "space_group": "P-6m2", "property": "relaxed structure and formation energy", "method": {"name": "r²SCAN", "program": "dft", "known_error": "On alloys and other crystals with few anions or none in our tests, it missed measured formation enthalpies by 0.05 eV per atom and volumes by 1.5% on average. Its competing phases and elements may have used any of our builds. Put on one zero, their energies agreed within 0.13 meV per atom in nine of ten, but about one magnetic run in fifty ended in another state."}, "notes": ["A learned potential took the relaxation's first steps, and DFT finished it. No distortion of lower symmetry was looked for, except any that an order of spins or orbitals brings, so the crystal may be unstable against one.", "The values with spin–orbit coupling rest on a further run, with no atom moved. All the others leave it out.", "The hull is built from a list of measured and predicted phases of these elements, in the same method. Most of those were relaxed by a learned potential and then loosely by DFT, which in a few left the potential's cell as it was.", "In our tests the cohesive energies of 22 transition metals missed by 0.4 eV per atom on average, and a compound carries its elements' errors in proportion.", "The states at the Fermi level are averaged over about 0.1 eV.", "A label such as Sc1 counts that element's sites, in the structure's order.", "The formation energy is relative to hcp Sc (ferromagnetic in r²SCAN, unlike the real metal; the moments lower that metal by about 40 meV per Sc atom), ferromagnetic fcc Ni, fcc Pt and α-Ga.", "Our list of phases has no other structure of this formula, so none was compared."], "values": {"formation_energy_eV_per_atom": -0.84, "energy_above_hull_meV_per_atom": 49, "cohesive_energy_eV_per_atom": 5.14, "band_gap_eV": 0.0, "states_at_fermi_level_per_eV_per_atom": 0.67, "unenhanced_sommerfeld_coefficient_mJ_per_K2_per_mol_of_atoms": 1.57, "density_g_per_cm3": 9.72, "volume_Å3_per_atom": 15.74, "magnetic_order": "none", "formation_energy_with_spin_orbit_eV_per_atom": -0.831, "band_gap_with_spin_orbit_eV": 0.0, "states_at_fermi_level_with_spin_orbit_per_eV_per_atom": 0.64, "dimensions_of_bonding": 3, "is_polar": false, "nearest_neighbours_Å": {"Ni–Ga": 2.48, "Pt–Ga": 2.54, "Sc–Ni": 2.75, "Sc–Pt": 2.76}, "neighbours": {"Sc1": "6 Pt at 2.80 Å, 2 Ni at 2.86 Å and 6 Ga at 3.29 Å", "Sc2": "6 Ni at 2.75 Å, 2 Pt at 2.76 Å and 6 Ga at 3.09 Å", "Ni": "3 Ga at 2.48 Å, 1 Ni at 2.67 Å, 4 Sc (3 at 2.75 and 1 at 2.86 Å) and 3 Pt at 2.80 Å", "Pt": "3 Ga at 2.54 Å, 4 Sc (1 at 2.76 and 3 at 2.80 Å), 3 Ni at 2.80 Å and 1 Pt at 2.85 Å", "Ga": "3 Ni at 2.48 Å, 3 Pt at 2.54 Å and 6 Sc (3 at 3.09 and 3 at 3.29 Å)"}, "shortest_distances_of_other_pairs_Å": {"Ga–Ga": 3.88}, "lowest_mixture_of_other_formulas": [{"formula": "ScPtGa", "space_group": "Pnma", "share_of_atoms": 0.5, "formation_energy_eV_per_atom": -1.152, "structure_is_from": "the Materials Project"}, {"formula": "Ni3Ga", "space_group": "Pm-3m", "share_of_atoms": 0.333, "formation_energy_eV_per_atom": -0.278, "structure_is_from": "the Materials Project"}, {"formula": "ScPt", "space_group": "Cmcm", "share_of_atoms": 0.167, "formation_energy_eV_per_atom": -1.32, "structure_is_from": "OQMD"}], "energy_above_that_mixture_meV_per_atom": 49}, "structure": {"cell": {"a": 4.165, "c": 8.38}, "sites": [["Sc", "1a", 0, 0, 0], ["Sc", "1d", "1/3", "2/3", 0.5], ["Ni", "2g", 0, 0, 0.3408], ["Pt", "2h", "1/3", "2/3", 0.1703], ["Ga", "2i", "2/3", "1/3", 0.2684]], "relaxed_in": "r²SCAN", "before_relaxation": {"source": "a calculated one from the Open Quantum Materials Database", "space_group": "P-6m2", "cell": {"a": 4.206, "c": 8.407}, "sites": [["Sc", "1a", 0, 0, 0], ["Sc", "1d", "1/3", "2/3", 0.5], ["Ni", "2g", 0, 0, 0.3435], ["Pt", "2h", "1/3", "2/3", 0.1693], ["Ga", "2i", "2/3", "1/3", 0.268]]}}, "notes_on_the_results": {"notes": ["The ScPt in the mixture lies 15 meV per atom below a measured form, which is in space group Pm-3m (COD 1523662).", "No lower state came from starting with parallel or opposed spins."]}, "run_times": {"relaxation_and_ground_state": ["The learned potential PET-OMat, first guess at the structure, which DFT may not use (8 atoms): 7 s on 4 vCPUs (Intel Xeon).", "r²SCAN single point, 12 runs: from 11 s (8 atoms, 405 k-points, light settings) to 76 s (16 atoms, 243 k-points, spin-polarised, light settings) on 4 vCPUs (Intel Xeon), summing to 5.7 min.", "r²SCAN single point, 2 runs (16 atoms, spin-polarised, light settings): 32 s (250 k-points) and 43 s (300 k-points) on 16 vCPUs (Intel Xeon).", "r²SCAN relaxation (8 atoms, 405 k-points, 5 steps): 22 s on 4 vCPUs (Intel Xeon).", "r²SCAN single point with band energies (8 atoms, 500 k-points, bands at 158 k-points): 43 s on 4 vCPUs (Intel Xeon).", "r²SCAN single point with density of states (8 atoms, 196 k-points, 1,568-point k-mesh for the density of states): 34 s on 4 vCPUs (Intel Xeon).", "r²SCAN+SOC single point with density of states (8 atoms, 196 k-points, 1,568-point k-mesh for the density of states): 38 s on 16 vCPUs (Intel Xeon).", "Together these used 60 vCPU-minutes."]}}